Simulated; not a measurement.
{"formula": "HgWCl6", "space_group": "C2/m", "property": "orbital make-up of the electronic states", "method": {"name": "r²SCAN+U+rVV10 (U = 3 eV on W), with Löwdin's projections of the states", "program": "our DFT code", "known_error": "In our tests on eleven compounds of Cr to Ni, VASP's U, which acts on other orbitals than our DFT code's, gave the d states 1 to 9 points more of the valence edge, in one made the lowest empty state another band's, and moved the d states' centre up by up to 0.4 eV and the anion's p down by up to 0.6 in the five where those were compared, while another choice of orbitals often changes a share by 10 to 60% of itself."}, "notes": ["Our DFT code projects the states on free atoms' orbitals, made orthogonal by Löwdin's method, and our own script averages over energy, so counts and shares are approximate.", "A shell's centre is the mean energy of the middle 80% of its filled states, over all its element's atoms, and its marks are the means around their 10% and 90% points. Its count includes its share of the bonds, so a formally empty shell has one too.", "Energies are from the valence-band top, and states are counted down to −17 eV. A shell may have gaps between its marks, so its centre is a mean and needn't be a level. Weight in a distant band can pull a mark far out, and the centre too.", "The U lowers the filled states of the shell that it acts on and raises the empty ones, so these figures depend on its size.", "The shares of the highest filled and the lowest empty state are means over any states that are degenerate with them. Those within 0.3 eV can differ, since a flatter band nearby can outweigh that state.", "The rest of the states lies in shells that aren't named, such as most elements' outer s, or in no orbital, as between the atoms. Most metals' empty p shells aren't projected on, so their neighbours' counts and shares take in part of that weight.", "These states are calculated without spin–orbit coupling, which would split Hg 5d and W 5d.", "The remaining notes are on the crystal's structure and ground state.", "In our tests on five chlorides and bromides, the gap in r²SCAN with a U was up to 1.5 eV too narrow."], "caution": "The crystal's structure or ground state is in some doubt; see the notes after the results.", "structure": {"cell": {"a": 6.616, "b": 10.342, "c": 6.511, "beta": 109.54}, "sites": [["Hg", "2a", 0, 0, 0], ["W", "2d", 0, 0.5, 0.5], ["Cl", "4i", 0.2806, 0, 0.709], ["Cl", "8j", 0.2251, 0.3417, 0.7364]], "relaxed_in": "r²SCAN+U+rVV10 (U = 3 eV on W)", "starting_structure": "a calculated one from the Alexandria database"}, "values": {"filled_shells": {"Hg 5d": {"electrons_per_atom": 10.0, "centre_eV": -6.29, "lower_mark_eV": -6.8, "upper_mark_eV": -4.4}, "W 5d": {"electrons_per_atom": 4.3, "centre_eV": null, "lower_mark_eV": null, "upper_mark_eV": -0.3}, "Cl 3p": {"electrons_per_atom": 5.4, "centre_eV": -3.34, "lower_mark_eV": -5.5, "upper_mark_eV": -1.8}}, "shares_within_0.3_eV_of_the_valence_band_top_percent": {"W 5d": 65, "Cl 3p": 29, "the rest": 6}, "shares_within_0.3_eV_of_the_conduction_band_bottom_percent": {"W 5d": 72, "Cl 3p": 24, "the rest": 4}, "shares_of_the_highest_filled_state_percent": {"W 5d": 66, "Cl 3p": 31, "the rest": 3}, "shares_of_the_lowest_empty_state_percent": {"W 5d": 72, "Cl 3p": 22, "the rest": 5}}, "ground_state": {"method": "r²SCAN+U+rVV10", "program": "our DFT code", "energy_above_hull_meV_per_atom": 93, "magnetic_order": "none"}, "notes_on_the_results": {"notes": ["Part of W 5d lies far down, among the s bands, which pull its lower mark down to −10.1 eV, and can pull its centre too, which comes out at −3.69 eV, so neither is given as a value.", "The remaining notes are on the crystal's structure and ground state.", "Started from a learned potential's guess instead, DFT relaxes the crystal into another form, with space group P-1 and 25.82 Å³ per atom, which is 71 meV per atom lower, and which the energy above the hull doesn't count."]}, "run_times": {"this_property": ["Our DFT code, r²SCAN+U+rVV10 single point with density of states (8 atoms, 100 k-points, 1,089-point k-mesh for the density of states): 11 s on 16 vCPUs (AMD EPYC)."]}}